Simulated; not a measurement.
{"step": "ScCp3* → Sc(cyclo[CCHCHCHCH])Cp2* + H*", "covered_by": "(Cp)*, 5 in the cell, or 2.5 a nm²", "abbreviations": {"Cp": "cyclopentadienyl, C5H5"}, "face": "Al₃Sc(111)", "about": "Part of a network of reactions for the thermal atomic layer deposition of Al3Sc on itself. The slab was cut from the crystal at rev-vdW-DF2's lattice (a = 4.094 Å), and is 7.3 Å thick, with its lowest 50% of atoms held and Al and Sc outermost. In rev-vdW-DF2 it had the lowest surface energy of 9 endings of 5 low-index faces that aren't polar, each in its smallest cell, at chemical potentials midway between those of the film's equilibria with its two neighbouring solids. In rev-vdW-DF2's tests of this slab with Cl, CO and an adatom, a finer k-mesh than the energies' moved an energy of adsorption by up to 0.03 eV (2.3%), a wider cell (where the site was the same) by 0.04 eV (2.8%), and more held layers by 0.11 eV (7.6%), where the percentages are of those energies' mean size.", "method": "Plane-wave PAW DFT in our DFT code. rev-vdW-DF2 made the structures and vibrations, from starts that learned potentials proposed, and r²SCAN+rVV10, optB88-vdW and RPBE are single points on those structures. optB88-vdW is close kin to rev-vdW-DF2, so their agreement shows little. RPBE has no dispersion, so it binds large fragments too weakly, to the slab and to each other. A star marks what is adsorbed. Energies are electronic, with no zero-point energy unless they say so. PET-MAD ran with D3 dispersion. The slab is Al84Sc28, with its lowest 56 atoms held, in a cell of 2.03 nm² by 27.5 Å, with a dipole correction. Its k-mesh is 2×2 shifted for structures and 2×2 shifted for energies, which are extrapolated from a Gaussian smearing of 0.2 eV. Each energy had a search for lower electronic states. rev-vdW-DF2's also tested for a magnet, and the other methods have spin only where it found one. In a bond or a structure the slab's atoms are marked (s) and the layer's (l), and z is from the slab's highest atom under the layer alone. Atoms count as bonded within 1.22 times the sum of their covalent radii plus 0.1 Å, and hollows of different stacking aren't told apart. Wavenumbers are with the slab held still, so by the reduced mass the stretch of a bond to one of its atoms is too low, by up to about half where that atom is much the lighter. The layer is held still too, so the stretch of a heavy atom's bond to one of its light atoms can be several times too low. The layer's copies are spectators, and whatever the equation names is added to them. Every structure has that same count, which stay whole on the slab but are arranged anew, and its energy is taken against the layer alone, as its own search arranged it, which needn't be the lowest way. What is added can squeeze the spectators into the rest of a small cell, which can cost more than on a wide face at this coverage. Only a metal atom that is added, bare or in a complex, may bond to spectators, and not if one of its ligands is their like. Any other bond to one counts as another species, and so as another step. Whether such a layer would form, or last at a process's temperature, isn't tested here. Each reactant and product is at its lowest found, in a cell of its own with the whole layer. But ScCp3* was sought by landing the free molecule, so a lower form may lie behind a barrier. A path may pass through such a form, and the values still count from the given one.", "the_layer_alone_in_rev-vdW-DF2": {"copies_by_their_bonds": {"C to 1 Sc (×5)": 5}}, "search": "The learned potential PET-MAD began 18 scans and 40 guesses with the bonds half made, tried tops in 64 further arrangements of the spectators, and refined the lowest. DFT tried 4 of its lowest paths, and a lower one may exist. Moves between sites, of the spectators too, are taken to be faster than the step.", "known_errors": ["Against 15 barriers of small molecules on Ru, Rh, Ir and NiAl, derived from measurements (three are those of functionals that match molecular beams, one of them RPBE), the mean absolute error was 0.41 eV (46% of the mean size) in rev-vdW-DF2, 0.50 (55%) in r²SCAN+rVV10, 0.35 (39%) in optB88-vdW and 0.16 (18%) in RPBE. On average rev-vdW-DF2 put the 7 from the gas 0.56 eV (77%) too low, the 5 splittings on the surface 0.29 eV (31%) too low and the 3 recombinations 0.28 eV (22%) too high. In rev-vdW-DF2, 29 differences between them of over 0.2 eV (0.87 on average) were 58% off, and 86% had the right sign. So rev-vdW-DF2 missed our pass mark (0.2 eV and 25%, with differences under 50% off and 85% right in sign). RPBE met it. Trends between faces are barely tested. No measured case had a halogen, a precursor or a large ligand, or was on Mo or a silicide.", "In all 26 whole reactions that were checked against tabulated enthalpies (of metal halides, carbonyls and RuO₄), all four methods put the way from the gaseous precursor to the film too far uphill, by a mean 1.6 to 1.9 eV a molecule (47% to 57% of the mean size). Their spread doesn't show this error, and how it's shared among the steps is unknown.", "That check is of clean faces. Among spectators only two values were checked, water's binding among O on Ru and CO's barrier to burning among O on Rh (with 0.44 of a layer, against the measured 0.5), and the mean absolute error was 0.18 eV (20% of the mean size) in rev-vdW-DF2, 0.33 (37%) in r²SCAN+rVV10, 0.18 (21%) in optB88-vdW and 0.27 (30%) in RPBE. These are too few for a pass.", "A lower arrangement may exist. A fragment that is no step's reactant has seldom had such a start.", "Of 161 random states and tops on covered faces, a search twice as long from another seed found one lower by over 0.1 eV for 29 (18%), by 1.12 eV at most, and only a higher one for 25. It found one for 1 of the 2 that had none.", "In 14 random cases with no spin in the narrower cells, VASP's r²SCAN+rVV10 gave the saddles' heights over their two ends within 0.008 eV of this program's on average (1.0% of their mean size), and 0.04 eV at worst."], "outcome": "On the lowest proposed path DFT couldn't converge this step's saddle, so the barrier is only an estimate, which may be too high or too low. The top is no stationary point: DFT relaxed it with its reacting coordinates held where PET-MAD's path was highest, and with springs on any other bond within the adsorbate that was about to part. Its distances from the slab were held too, as a first relaxation slid away from that point or was otherwise unsound. ", "top_above_the_reactants_eV": {"clean": {"r²SCAN+rVV10": 1.09, "optB88-vdW": 1.02, "RPBE": 1.16}}, "top_above_the_free_molecule_eV": {"clean": {"r²SCAN+rVV10": -0.38, "optB88-vdW": -0.49, "RPBE": 0.93}}, "in_rev-vdW-DF2": {"apart": {"ScCp3*": "C to 1 Sc (×5)"}, "at_the_top": {"bonds_to_the_slab_Å": {"C22–Sc(s)": [2.51], "C24–Sc(s)": [2.53], "C26–Sc(s)": [2.47], "C28–Sc(s)": [2.46], "H29–Al(s)": [1.84], "H29–Sc(s)": [2.05], "C30–Sc(s)": [2.43]}, "own_bonds_Å": {"Sc1–C2": 2.48, "Sc1–C4": 2.47, "C2–C4": 1.42, "Sc1–C6": 2.46, "C4–C6": 1.42, "Sc1–C8": 2.46, "C6–C8": 1.42, "Sc1–C10": 2.46, "C2–C10": 1.42, "C8–C10": 1.42, "Sc1–C12": 2.5, "Sc1–C14": 2.52, "C12–C14": 1.42, "Sc1–C16": 2.49, "C14–C16": 1.42, "Sc1–C18": 2.46, "C16–C18": 1.42, "Sc1–C20": 2.48, "C12–C20": 1.42, "C18–C20": 1.42, "C22–C24": 1.42, "C24–C26": 1.42, "Sc1–C28": 2.33, "C26–C28": 1.46, "C22–C30": 1.42, "C28–C30": 1.45}, "bader_charge_e": -1.07, "bader_charges_e": {"Sc1": 1.74, "C2": -0.12, "C4": -0.17, "C6": -0.15, "C8": -0.15, "C10": -0.16, "C12": -0.17, "C14": -0.11, "C16": -0.17, "C18": -0.22, "C20": -0.2, "C22": -0.16, "C24": -0.16, "C26": -0.2, "C28": -0.48, "C30": -0.19}, "work_function_eV": {"the_layer_alone": 3.96, "with_it": 3.59}, "wavenumbers_cm-1": "649i 19 38 47 53 66 78 85 95 115 130 154 188 213 236 242 255 257 289 316 388 412 580 599 602 605 606 638 682 741 742 761 764 780 782 784 789 791 826 829 831 832 834 834 849 850 876 884 890 993 1001 1006 1008 1010 1029 1042 1052 1053 1054 1055 1097 1112 1120 1121 1125 1241 1249 1263 1336 1350 1354 1357 1361 1386 1406 1419 1420 1428 1429 3011 3095 3114 3114 3117 3117 3120 3129 3135 3142 3143 3146 3151 3159", "to_the_nearest_spectators_Å": ["H27–H(l) 1.89", "H23–H(l) 2.21", "H25–H(l) 2.30"]}}, "notes": ["In RPBE the reactant lies above the free molecule at this structure, so barriers and rates from that state mean little there."], "doubts": ["The barrier to getting through the layer from the gas has no estimate here, and may be what limits this step.", "Some of these results are doubtful; see the notes after them."], "notes_on_the_results": {"doubts": ["ScCp3*, with the layer, moves an atom of the slab by about 1.12 Å, so it doesn't simply lie on the face as that was cut.", "In rev-vdW-DF2 1 of 5 starts of ScCp3* didn't stay as they were. The lowest of those bonded to a spectator, or changed or pushed off one, 0.12 eV below the given state, which may be short-lived.", "The top, with the layer, moves an atom of the slab by about 1.34 Å, so it doesn't simply lie on the face as that was cut."]}, "run_times": ["a search for a fragment's layers with the learned potential PET-MAD (192 atoms): 4,096 s on 16 vCPUs (AMD EPYC).", "anneals by molecular dynamics, and relaxations with a learned potential, and not DFT (162 atoms): 142 s on one shared H100.", "relaxations with a learned potential, and not DFT (162 atoms): 2 s on one shared H100.", "rev-vdW-DF2 relaxation of a slab in our DFT code, 5 runs (162 atoms): 205 to 468 s each on 16 vCPUs (AMD EPYC).", "rev-vdW-DF2 single point on a slab in our DFT code, with a search for lower electronic states, 4 runs (162 to 193 atoms): 107 to 325 s each on 16 vCPUs (AMD EPYC, Intel Xeon).", "a search for a fragment's poses with the learned potential PET-MAD (143 atoms): 1,975 s on 16 vCPUs (AMD EPYC).", "a search for a step's saddles with the learned potential PET-MAD, 2 runs (143 to 193 atoms): 3,469 to 4,024 s each on 16 vCPUs (AMD EPYC).", "a search for a fragment's poses among spectators with the learned potential PET-MAD (193 atoms): 1,039 s on 16 vCPUs (AMD EPYC).", "rev-vdW-DF2 search for a saddle and its ends in our DFT code, with the learned potential PET-MAD choosing the steps, 2 runs (193 atoms): 4,750 to 6,264 s each on 16 vCPUs (Intel Xeon).", "r²SCAN+rVV10 single point on a slab in our DFT code, with a search for lower electronic states, 2 runs (162 to 193 atoms): 118 to 154 s each on 16 vCPUs (AMD EPYC).", "optB88-vdW single point on a slab in our DFT code, with a search for lower electronic states, 2 runs (162 to 193 atoms): 44 to 143 s each on 16 vCPUs (AMD EPYC, Intel Xeon).", "RPBE single point on a slab in our DFT code, with a search for lower electronic states, 2 runs (162 to 193 atoms): 36 to 59 s each on 16 vCPUs (AMD EPYC, Intel Xeon).", "rev-vdW-DF2 relaxation of a held top in our DFT code, with the learned potential PET-MAD choosing the steps, 2 runs (193 atoms): 196 to 384 s each on 16 vCPUs (Intel Xeon).", "rev-vdW-DF2 force constants of an adsorbate by finite differences in our DFT code, 6 runs (193 atoms): 781 to 1,389 s each on 16 vCPUs (AMD EPYC, Intel Xeon)."]}